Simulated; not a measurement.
{"formula": "VMn11Ga2Al2", "space_group": "R-3m", "property": "electric field gradients and quadrupole couplings", "method": {"name": "r²SCAN", "program": "dft", "known_error": "In our tests on 74 crystals, none a known magnet or with a U, 83 quadrupole couplings lay typically 10% from the measured ones, but small ones can be far off, and in four salts with nearly degenerate d orbitals Fe's Mössbauer splittings were mostly 1.6 to 3 times too large."}, "notes": ["The gradients are for atoms at rest. Vzz is the tensor's principal value of largest size. A coupling is the size of eQVzz/h, for the isotope's tabulated quadrupole moment Q (Stone, IAEA, INDC(NDS)-0833, 2021). A site's number counts its element's sites in the structure's order.", "The gradients are those of the magnetic state, whose order, uneven filling of the orbitals or slight distortion can give a site a gradient or an asymmetry that the structure's symmetry forbids. Where it makes a site's atoms differ, the largest is given. An NQR line leaves out the hyperfine field of that order, which would split it.", "The remaining notes are on the crystal's structure and ground state.", "r²SCAN can give a metal moments that are too large, or that the real one lacks, and can choose the wrong order.", "r²SCAN's large moments on Mn made several metals' volumes over 5% too large in our tests."], "values": {"sites": {"V": {"Vzz_1e21_V_per_m2": -0.34, "asymmetry": 0.0, "isotope": "51V", "quadrupole_coupling_size_MHz": 0.423, "highest_NQR_line_MHz": 0.091}, "Mn1": {"Vzz_1e21_V_per_m2": 0.85, "asymmetry": 0.0, "isotope": "55Mn", "quadrupole_coupling_size_MHz": 6.77, "highest_NQR_line_MHz": 2.03}, "Mn2": {"Vzz_1e21_V_per_m2": -1.03, "asymmetry": 0.0, "isotope": "55Mn", "quadrupole_coupling_size_MHz": 8.21, "highest_NQR_line_MHz": 2.46}, "Mn3": {"Vzz_1e21_V_per_m2": -0.39, "asymmetry": 0.0, "isotope": "55Mn", "quadrupole_coupling_size_MHz": 3.09, "highest_NQR_line_MHz": 0.928}, "Mn4": {"Vzz_1e21_V_per_m2": -0.07, "asymmetry": 0.0, "isotope": "55Mn", "quadrupole_coupling_size_MHz": 0.564, "highest_NQR_line_MHz": 0.169}, "Mn5": {"Vzz_1e21_V_per_m2": 0.72, "asymmetry": 0.0, "isotope": "55Mn", "quadrupole_coupling_size_MHz": 5.74, "highest_NQR_line_MHz": 1.72}, "Mn6": {"Vzz_1e21_V_per_m2": 0.26, "asymmetry": 0.0, "isotope": "55Mn", "quadrupole_coupling_size_MHz": 2.05, "highest_NQR_line_MHz": 0.616}, "Ga": {"Vzz_1e21_V_per_m2": -0.23, "asymmetry": 0.0, "isotope": "69Ga", "quadrupole_coupling_size_MHz": 0.962, "highest_NQR_line_MHz": 0.481}, "Al": {"Vzz_1e21_V_per_m2": -0.31, "asymmetry": 0.0, "Vzz_axis": "along c (towards a neighbouring Mn)", "isotope": "27Al", "quadrupole_coupling_size_MHz": 1.1, "highest_NQR_line_MHz": 0.329}}}, "structure": {"cell": {"a": 4.342, "c": 42.557}, "sites": [["V", "3a", 0, 0, 0], ["Mn", "3b", 0, 0, 0.5], ["Mn", "6c", 0, 0, 0.0618], ["Mn", "6c", 0, 0, 0.1867], ["Mn", "6c", 0, 0, 0.248], ["Mn", "6c", 0, 0, 0.3117], ["Mn", "6c", 0, 0, 0.4361], ["Ga", "6c", 0, 0, 0.3733], ["Al", "6c", 0, 0, 0.1244]], "relaxed_in": "r²SCAN", "starting_structure": "a calculated one, made by putting other elements into a structure from the Materials Project or the Crystallography Open Database and relaxing it with the learned potential PET-OMat"}, "ground_state": {"method": "r²SCAN", "program": "dft", "energy_above_hull_meV_per_atom": 18, "magnetic_order": "ferrimagnetic"}, "notes_on_the_results": {"notes": ["By Löwdin's projections, Al's p orbital along the axis of Vzz holds 1.08 electrons, and the two across it 1.06 each on average. These counts move charge from anions to cations, so they compare only between sites with like neighbours, and to about 0.03 electron. In our tests an imbalance of under 0.2 electron followed the gradient poorly.", "At V, Mn1, Mn2, Mn3, Mn4, Mn5, Mn6 and Ga, a coarser mesh of k-points may change the gradient by up to a quarter, or by 0.04 × 10²¹ V/m² where it is small."]}, "run_times": {"this_property": ["r²SCAN single point with electric field gradients, 2 runs (16 atoms, spin-polarised): 33 s (432 k-points) and 43 s (968 k-points) on 16 vCPUs.", "r²SCAN single point (16 atoms, 432 k-points, spin-polarised): 41 s on 16 vCPUs (Intel Xeon).", "Together these used 31 vCPU-minutes."]}}